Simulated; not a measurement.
{"formula": "Ru2TiSn", "space_group": "Fm-3m", "property": "point defect", "of": {"defect": "Sn vacancy"}, "method": {"name": "HSE06 supercell at one k-point, with the atoms held where r²SCAN left them after a search in PBEsol, and corrected for its size", "program": "VASP 6.6.1, with our DFT code for the band gap and the permittivities, and pydefect 0.10.1 for the correction"}, "notes": ["VASP then ran HSE06 on one of the defect's structures and on the perfect cell, with the atoms held. Those are the states that were stable in r²SCAN or might become so, and the hybrid hasn't tested any other charge. The valence-band top is the perfect cell's highest level, moved by r²SCAN's step from its k-point to the true top, and the gap of 0.7 eV is HSE06's by our DFT code. These values leave out spin–orbit coupling, which hardly changes the ground state's gap.", "The remaining notes are on the crystal's structure and ground state.", "In an intermetallic compound, boride, carbide or silicide of a transition metal, the gap in r²SCAN can be too wide as well as too narrow."], "caution": "Some of these results are doubtful; see the notes after them.", "values": {"host_band_gap_eV": 0.67, "stable_charges": null, "transition_levels": [{"charges": "0/-1", "above_valence_band_eV": null, "below_conduction_band_eV": null}, {"charges": "-1/-2", "above_valence_band_eV": null, "below_conduction_band_eV": null}, {"charges": "-2/-3", "above_valence_band_eV": null, "below_conduction_band_eV": null}, {"charges": "-3/-4", "above_valence_band_eV": null, "below_conduction_band_eV": null}]}, "structure": {"cell": {"a": 6.252}, "sites": [["Ru", "8c", 0.25, 0.25, 0.25], ["Ti", "4a", 0, 0, 0], ["Sn", "4b", 0.5, 0.5, 0.5]], "relaxed_in": "r²SCAN", "starting_structure": "a calculated one from the Materials Cloud three-dimensional crystals database, as copied in the data set Massive Atomic Diversity"}, "ground_state": {"method": "r²SCAN", "program": "our DFT code", "energy_above_hull_meV_per_atom": 0, "magnetic_order": "none"}, "notes_on_the_results": {"notes": ["Charges from +2 to −4 were calculated, in a supercell of 52 atoms whose images lie 9.9 Å apart. There, at one mean-value k-point, away from Γ, VASP relaxed ten defect structures with PBEsol, and then, with r²SCAN, the best at each charge that the defect held. A relaxation stops, often at its first step in the second functional, once it is predicted to gain under 4 meV more in the first or 8 meV in the second, and that gain is counted. One that runs out of steps may have up to 50 meV left. The size correction (after Kumagai and Oba) uses a static permittivity of 58, from our DFT code's perturbation theory with r²SCAN. That functional gives this crystal a direct gap of only 0.23 eV, so the permittivity is a rough one, from a coarse k-mesh that avoids the points of high symmetry.", "As the Fermi level rises through the gap, the defect's charge seems to go from 0 to −1, then −2, then −3, then −4. (0/−1) isn't settled: at a charge of 0, a further hole may well be held like the one before it, but this method can't show by how much. (−1/−2) isn't settled: at a charge of −1, a further hole may well be held like the one before it, but this method can't show by how much. (−2/−3) isn't settled: at a charge of −2, a further hole may well be held like the one before it, but this method can't show by how much. (−3/−4) isn't settled: at a charge of −3, its hole might trap itself in so polar a crystal, and no distortion that would trap it was calculated. It isn't known whether the defect can turn positive.", "Counting from the valence-band top, the study from r²SCAN's energies, in the same gap, has (0/−1) not settled; (−1/−2) not settled; (−2/−3) not settled; (−3/−4) not settled. Not all of that study's levels are settled.", "At a charge of −4, its 8 nearest Ru (at first 2.71 Å away) move about 0.05 Å inwards, and its 6 nearest Ti (at first 3.13 Å away) move about 0.1 Å inwards."], "on_the_method": {"known_error": "This sort of defect wasn't checked systematically, but donors' levels deeper than 0.1 eV were 0.3 eV from measured ones on average, and anion vacancies' 0.5 eV."}}, "run_times": {"this_property": ["Our DFT code, r²SCAN single point (4 atoms, 5×5×5 k-mesh): 4 s on 4 vCPUs (Intel Xeon Platinum 8259CL).", "Our DFT code, HSE06 single point (4 atoms, 6×6×6 k-mesh): 9 s on 16 vCPUs (AMD EPYC).", "Our DFT code, HSE06 single point with band energies (4 atoms, 6×6×6 k-mesh, bands at 2 k-points): 22 s on 16 vCPUs (AMD EPYC).", "Our DFT code, r²SCAN single point with band energies (4 atoms, 7×7×7 k-mesh, bands at 4 k-points): 4 s on 4 vCPUs (AMD EPYC).", "Our DFT code, r²SCAN DFPT permittivity and Born charges with their ground state (4 atoms, 5×5×5 k-mesh): 42 s on 4 vCPUs (AMD EPYC).", "Our DFT code, r²SCAN DFPT Γ-point phonons with their ground state (4 atoms, 5×5×5 k-mesh): 69 s on 4 vCPUs (AMD EPYC).", "pydefect, finite-size charge corrections, 10 runs: 2 to 4 s each on 4 vCPUs, summing to 26 s.", "Its runs, timed or not, include those on the perfect crystal, and the semilocal search for the defect's structures."]}}